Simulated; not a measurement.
{"formula": "YBiO3", "space_group": "R3c", "property": "dielectric response", "method": {"name": "r²SCAN perturbation theory, at 0 K", "program": "dft", "known_error": "In our tests of r²SCAN on salts of Pb or Bi, without spin–orbit coupling, the static permittivity was typically 17% from the measured one and up to 68% (12 crystals), and no electronic permittivity under 10 was compared with a measurement."}, "notes": ["r²SCAN can greatly overstate the polar distortion of a salt of Pb or Bi, and the frequencies and the static permittivity may then be well off.", "The indices and the reflectance, at normal incidence, hold well below the gap and above the vibrations, and the polarisability is by Clausius and Mossotti's relation. A single permittivity is a mean over directions, and the single index and the reflectance follow from the mean electronic permittivity. The principal indices are listed lowest first, and the birefringence is their spread.", "Tensors have x along a and y in the plane of a and b, and a Born tensor is that of the atom at its site's listed position, with a row for each direction of the field.", "The listed frequencies are harmonic, at Γ and transverse, with each degenerate set given once. Stability away from Γ wasn't calculated.", "The static permittivity is for a cell that keeps its shape, so it leaves out any part from a piezoelectric strain.", "The remaining notes are on the crystal's structure and ground state.", "With spin–orbit coupling a gap in r²SCAN is usually too narrow, so it needn't be nearer the real one than the gap without."], "caution": "The crystal's structure or ground state is in some doubt; see the notes after the results.", "structure": {"cell": {"a": 6.055, "c": 15.025}, "sites": [["Y", "6a", 0, 0, 0], ["Bi", "6a", 0, 0, 0.2119], ["O", "18b", 0.0464, 0.2907, 0.1118]], "relaxed_in": "r²SCAN", "starting_structure": "a calculated one from the Materials Project"}, "values": {"static_permittivity": 24.2, "electronic_permittivity": 4.87, "ionic_permittivity": 19.3, "refractive_index": 2.21, "principal_refractive_indices": [2.184, 2.219, 2.219], "birefringence": 0.035, "reflectance_below_the_gap": 0.142, "electronic_polarisability_Å3_per_formula_unit": 10.7, "static_permittivity_tensor": [[25.9, 0, 0], [0, 25.9, 0], [0, 0, 20.8]], "electronic_permittivity_tensor": [[4.93, 0, 0], [0, 4.93, 0], [0, 0, 4.77]], "born_charges_e": [{"site": "Y", "mean": 3.74, "tensor": [[3.87, 0.09, 0], [-0.09, 3.87, 0], [0, 0, 3.48]]}, {"site": "Bi", "mean": 4.25, "tensor": [[4.3, -0.49, 0], [0.49, 4.3, 0], [0, 0, 4.16]]}, {"site": "O", "mean": -2.66, "tensor": [[-2.31, 0.49, -0.86], [0.19, -3.13, 0.14], [-0.82, -0.01, -2.55]]}], "infrared_active_frequencies_cm-1": [77, 139, 156, 209, 213, 253, 266, 311, 316, 377, 429, 454, 492], "permittivity_that_each_adds": [2.82, 2.84, 1.65, 1.35, 1.6, 2.82, 2.94, 0.0, 2.07, 0.28, 0.69, 0.23, 0.01], "other_optical_frequencies_cm-1": [107, 233, 237, 485, 609], "highest_polar_longitudinal_frequency_cm-1": 579}, "ground_state": {"method": "r²SCAN", "program": "dft", "energy_above_hull_meV_per_atom": 65, "magnetic_order": "none"}, "notes_on_the_results": {"notes": ["Of the 19.3 that the ions add to the mean permittivity, 2.94 comes from the vibration at 266 cm⁻¹ (kinetic energy 78% O and 20% Y), 2.84 from that at 139 cm⁻¹ (41% Y, 41% Bi and 18% O) and 2.82 from that at 77 cm⁻¹ (86% Bi). The polar vibrations' mean frequency, weighted by what each adds and taken over inverse squares, is 149 cm⁻¹.", "The lowest optical vibration's kinetic energy is 86% Bi, and the highest one's 100% O.", "The remaining notes are on the crystal's structure and ground state.", "Another structure of this formula, one built by analogy in space group C2/c, lies 14 meV per atom below the crystal.", "Without spin–orbit coupling, a wide gap in r²SCAN of an oxide of Bi is typically within about 10% of the measured edge of absorption."]}, "run_times": {"this_property": ["r²SCAN DFPT Γ-point phonons, permittivity and Born charges with their ground state (10 atoms, 4×4×4 k-mesh, further k-points of its own for the field's response): 20 s on 16 vCPUs (AMD EPYC)."]}}